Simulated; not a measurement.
{"formula": "MoO3", "space_group": "Pc", "property": "surface energy and band edges", "of": {"face": "(1 0 0)", "terminations": ["O, with O at 0.26 Å and Mo at 0.77 Å beneath it as cut", "O, with Mo at 1.14 Å beneath it as cut"]}, "method": {"name": "r²SCAN on a slab", "program": "dft"}, "notes": ["The cut breaks 12.1 Mo–O (1.75 to 2.14 Å) bonds per nm², for the two new faces together.", "The slab's two sides differ, so its energy and stress are their means, and any pair of numbers is in the order of the terminations.", "The slab is bare and stoichiometric. A learned potential (PET-OMat) chose its cut.", "The remaining notes are on the crystal's structure and ground state.", "The gap in r²SCAN is typically 20 to 30% too narrow, by our tests."], "caution": "Some of these results are doubtful; see the notes after them.", "structure": {"cell": {"a": 5.341, "b": 5.375, "c": 9.215, "beta": 124.83}, "sites": [["Mo", "2a", 0, 0.2418, 0], ["Mo", "2a", 0.4997, 0.2448, 0.4857], ["O", "2a", 0.2611, 0.4668, 0.4858], ["O", "2a", 0.3242, 0.0316, 0.9849], ["O", "2a", 0.3841, 0.2579, 0.264], ["O", "2a", 0.7641, 0.2426, 0.7688], ["O", "2a", 0.8202, 0.4669, 0.0487], ["O", "2a", 0.8862, 0.0355, 0.5488]], "relaxed_in": "r²SCAN", "starting_structure": "a calculated one from the Materials Project", "slab": {"atoms": 80, "thickness_A": 21.9, "surface_cell": {"a": 5.38, "b": 9.22, "gamma": 90.0}}}, "values": {"mean_surface_energy_J_per_m2": null, "ionisation_energy_eV": null, "electron_affinity_eV": null}, "ground_state": {"method": "r²SCAN", "program": "dft", "energy_above_hull_meV_per_atom": 15, "magnetic_order": "none"}, "notes_on_the_results": {"notes": ["As cut, the slab has an electric field inside, from a polar cut or from charge that passes between its sides, and it wasn't relaxed. Another termination of this face needn't have one. Such a field tilts a slab's levels, and makes its energy depend on its thickness. So its figures are unreliable, and none is given as a value.", "The remaining notes are on the crystal's structure and ground state.", "The crystal's relaxation began in space group P1 with 16 atoms in the primitive cell, and ended within 0.03 Å of the higher symmetry of space group Pc.", "The crystal lies 15 meV per atom above another structure of this formula, one from the Materials Project in space group P2_1/c."], "on_the_method": {"known_error": "None applies, since it gives no value."}}, "run_times": {"this_property": ["The learned potential PET-OMat, first guess at the structure, which DFT may not use (16 atoms): 13 s on 4 vCPUs (AMD EPYC).", "The learned potential PET-OMat, screening and relaxations of candidate slabs, 6 runs (at most 128 atoms): from 4.4 min (1 face) to 17 min (14 faces) on 16 vCPUs (AMD EPYC), summing to 43 min.", "r²SCAN relaxation in a fixed cell, 6 runs (cell with vacuum): from 38 s (32 atoms, 9 k-points, 16 steps) to 98 s (96 atoms, 6 k-points, 10 steps) on 16 vCPUs (AMD EPYC), summing to 7.3 min.", "r²SCAN single point, 23 runs: from 9 s (32 atoms, 30 k-points) to 5.1 min (96 atoms, 66 k-points, cell with vacuum) on 16 vCPUs (AMD EPYC), summing to 30 min.", "r²SCAN single point, 4 runs: from 14 s (16 atoms, 60 k-points) to 21 s (32 atoms, 6 k-points, cell with vacuum) on 4 vCPUs (AMD EPYC), summing to 65 s.", "r²SCAN single point with band energies, 3 runs (cell with vacuum): from 50 s (48 atoms, 12 k-points, bands at 29 k-points) to 93 s (96 atoms, 6 k-points, bands at 17 k-points) on 16 vCPUs (AMD EPYC), summing to 3.9 min.", "r²SCAN single point with band energies, 2 runs (16 atoms, bands at 1 k-point): 10 s (32 k-points) and 14 s (48 k-points) on 4 vCPUs (AMD EPYC).", "HSE06 single point with band energies (16 atoms, 48 k-points, bands at 5 k-points): 31 s on 16 vCPUs (AMD EPYC).", "HSE06 single point, 3 runs (cell with vacuum): from 48 s (32 atoms, 6 k-points) to 1.7 min (64 atoms, 4 k-points) on 16 vCPUs (AMD EPYC), summing to 4.0 min.", "Together these used 24 vCPU-hours.", "These runs were for 7 cuts of its faces together."]}}